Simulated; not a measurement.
{"formula": "Sr3Pd4Si2", "space_group": "C2/m", "property": "plasma frequency and Fermi velocity", "method": {"name": "r²SCAN", "program": "The DFT code and BoltzTraP2 26.3.1", "known_error": "In our tests on 28 metals, its plasma frequencies missed the measured ones by 13% in the median and were mostly too high, most of all in the magnets Fe and FeSn, at 1.7 and 2.6 times the measured."}, "notes": ["BoltzTraP2 interpolated the bands from 2018 irreducible k-points. The sums over the Fermi surface are at 300 K, without spin–orbit coupling. The plasma frequency is Drude's, unscreened. All electrons are taken to have one mean free path λ, which isn't calculated. Correlations that make electrons heavier are left out."], "values": {"plasma_frequency_eV": 3.18, "rms_fermi_velocity_1e5_m_per_s": 4.3, "resistivity_times_mean_free_path_1e-16_ohm_m2": 22.7, "lowest_plasma_frequency_eV": 1.67, "highest_plasma_frequency_eV": 4.03, "resistivity_times_mean_free_path_along_best_axis_1e-16_ohm_m2": 14.3, "resistivity_times_mean_free_path_along_worst_axis_1e-16_ohm_m2": 65.0}, "structure": {"cell": {"a": 11.571, "b": 4.318, "c": 8.921, "beta": 111.26}, "sites": [["Sr", "2a", 0, 0, 0], ["Sr", "4i", 0.3818, 0, 0.3054], ["Pd", "4i", 0.166, 0, 0.4302], ["Pd", "4i", 0.2805, 0, 0.9222], ["Si", "4i", 0.3378, 0, 0.6907]], "relaxed_in": "r²SCAN", "starting_structure": "a calculated one from the Alexandria database"}, "ground_state": {"method": "r²SCAN", "program": "dft", "energy_above_hull_meV_per_atom": 34, "magnetic_order": "none"}, "notes_on_the_results": {"notes": ["The plasma frequency is 4.03 eV along b, 3.37 at 3° from c and 1.67 at 3° from the normal to the bc plane, with a root mean square of 3.18. On their own k-mesh, these sums have 0.49 states per eV and atom at the Fermi level.", "The resistivity times λ is 14.3 × 10⁻¹⁶ Ω m² along b, 21.2 at 4° from c and 65.0 at 4° from the normal to the bc plane, with a harmonic mean of 22.7."]}, "run_times": {"this_property": ["r²SCAN single point with band energies, 8 runs (9 atoms, 240 k-points): from 10 s (bands at 128 k-points) to 24 s (bands at 1,009 k-points) on 16 vCPUs (AMD EPYC), summing to 2.6 min.", "BoltzTraP2, band interpolation and Boltzmann transport, 4 runs (9 atoms, 5 bands): from 4 s (128 irreducible k-points) to 17 s (2,018 irreducible k-points) on 4 vCPUs (AMD EPYC), summing to 30 s.", "Together these used 44 vCPU-minutes."]}}